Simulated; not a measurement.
{"material": "amorphous SiO₂/largely crystalline HfO₂ with an oxide layer of 75% U and 25% Yb", "family": "dipole layers between amorphous silica and largely crystalline hafnia", "design": {"dopant": "U", "codopant": "Yb", "share": 25}, "added_cations_1e14_per_cm2": {"U": 5.44, "Yb": 1.81}, "method": "Learned potentials made this structure. NEP89 quenched the two films, and PET-MAD relaxed them, and then, with every mass set to 25 u, melted the middle of the stack at 5000 K, held it at 3200 K for 4.5 ps, cooled it to 1400 K in 9 ps and then to 100 K, and relaxed it. r²SCAN in VASP at 420 eV (PAW, Γ point, dipole correction) then relaxed it for up to 12 steps, towards 0.12 eV/Å. Atoms tagged 0 stayed where the potentials put them, and those tagged 2 moved as one body. A threshold shift is the vacuum step of a blank, which is the same stack with a layer of HfO₂, less this stack's. The learned potential is poor for open 4f shells, so it melted Lu in place of Yb, and only the DFT relaxation tells the two apart. There Yb is trivalent, with its 4f electrons held in the core, so their levels are left out of the gap. Our DFT code has no PAW file of Eu, Gd or Yb with 4f in the core, so VASP calculated these cells. The undoped ones are our DFT code's.", "check_against_measurements": "This method missed its check: for six elements, differences between mean shifts were 0.32 V off, where 0.25 was allowed and predicting no change gives 0.44. That supports a large change's direction, and not its size. The other quantities are unchecked. No measured shift was compared for U. No measured shift was compared for Yb.", "limits": "There is no silicon channel, gate metal or fixed charge, and the layer was put at the interface by hand. The potentials have no explicit long-range electrostatics. PET-MAD's energies favour large dipoles more than r²SCAN's do, so it probably exaggerates differences between layers. The slab's free faces can set its gap. The melt's height is fixed by an assumed volume for each oxide, which the added thickness mostly repeats.", "note": "This is one small glass. Its step scatters from glass to glass by 0.6 to 1.2 V, depending on the layer, so only the mean of many is a prediction. A state's shares are of its weight inside VASP's PAW spheres, and another division would give other shares.", "zero_of_the_shifts": "The blank only adds HfO₂ to HfO₂, which should shift nothing, yet its vacuum step lies 0.26 ± 0.05 V from that of the stack with no layer, for an unknown cause. So the zero of these shifts is unsure by about that much, and those from the blank were mostly more negative than the measured ones. This layer's mean shift is negative from the blank and positive from the stack with no layer, so the calculation doesn't show which way it moves a threshold.", "threshold_shift_of_all_cells_V": {"mean": -0.079, "standard_error": 0.065, "cells": 127, "mean_from_the_stack_with_no_layer": 0.186}, "r2SCAN": {"vacuum_step_hafnia_less_silica_eV": -1.289, "slab_gap_eV": 1.026, "highest_filled_state_shares": {"O": 0.92, "Si": 0.0, "Hf": 0.07, "U": 0.01, "Yb": 0.0}, "lowest_empty_state_shares": {"O": 0.01, "Si": 0.0, "Hf": 0.0, "U": 0.99, "Yb": 0.0}, "threshold_shift_V": -0.329, "largest_force_left_eV_per_angstrom": 0.169, "dopants": {"U": {"effective_coordination_number": 4.8, "oxygen_bond_angstrom": 2.055, "share_of_its_oxygens_on_Si": 0.27, "share_of_its_oxygens_on_Hf": 0.7}, "Yb": {"effective_coordination_number": 4.82, "oxygen_bond_angstrom": 2.183, "share_of_its_oxygens_on_Si": 0.67, "share_of_its_oxygens_on_Hf": 0.17}}, "Si_O_Si_bridges": 40, "oxygens_on_one_Si": 17, "O_O_bonds": 0}, "structure_from_the_learned_potentials": {"cell_angstrom": [10.5, 10.5, 30.0], "elements": "O O O O Si O Si O O O O O Si O O Si Si Si O Si Si O O O Si O Si O O Si O O O Si O O O O O Si Si O O Si O O O O O Si Si O O O O O O Si Si O Si O O O Si Si O O Si O O Si O O Hf Hf O O O O O O O O O Hf Hf O Hf O Hf Hf Hf Hf O O Hf O Hf O O O O O O O O Hf Hf O Hf Hf Hf O O O Hf O O O O O O Hf O Hf O O O O O O Hf Hf O O O Hf O O O O Hf Hf O O O U U O Yb O O O O O O U O O O O U O O O O O U U O O Yb", "tags": "10110000110111101011100100001110110111110001000101110100000011100101001011211212112221121211122221221211121222221122222121121111121221211112221211111111111111111111111111111", "positions_angstrom": [[5.803, 7.13, 11.67], [8.443, 6.073, 7.72], [6.321, 4.661, 12.196], [4.374, 9.412, 10.573], [9.724, 2.888, 8.201], [2.887, 0.908, 7.906], [4.263, 3.494, 6.874], [10.034, 6.24, 5.71], [0.744, 9.109, 10.068], [1.622, 9.504, 14.497], [4.219, 4.968, 6.207], [10.116, 6.509, 10.035], [3.671, 1.751, 9.093], [5.012, 5.333, 9.949], [2.13, 9.854, 12.165], [7.697, 0.242, 5.731], [2.173, 2.604, 11.768], [8.454, 5.959, 6.087], [6.085, 0.548, 11.813], [4.325, 6.71, 15.971], [6.247, 5.78, 10.953], [3.634, 6.554, 8.068], [2.22, 6.694, 5.904], [10.242, 5.358, 12.422], [1.938, 1.7, 6.819], [7.77, 4.581, 5.496], [6.352, 8.117, 5.991], [4.83, 7.526, 5.846], [6.878, 9.818, 9.761], [5.55, 10.441, 10.406], [7.679, 5.565, 10.148], [3.028, 2.708, 6.118], [8.917, 8.759, 8.802], [9.017, 5.662, 9.187], [8.655, 2.882, 7.014], [9.345, 2.002, 9.523], [1.949, 7.138, 12.979], [2.216, 4.974, 9.695], [2.902, 1.919, 10.5], [9.791, 2.049, 11.109], [7.491, 9.409, 8.374], [9.236, 10.458, 5.287], [0.541, 7.594, 7.805], [2.574, 0.183, 13.716], [6.641, 9.567, 5.258], [3.904, 3.24, 8.466], [10.012, 4.357, 8.836], [10.274, 0.555, 11.517], [6.643, 8.289, 7.573], [3.568, 5.947, 9.548], [0.954, 8.103, 13.858], [2.124, 1.645, 13.042], [7.672, 0.173, 7.365], [10.409, 8.65, 12.674], [0.144, 10.117, 7.572], [0.609, 8.67, 5.404], [5.844, 3.1, 6.703], [0.024, 8.908, 8.653], [0.727, 7.261, 6.204], [7.322, 1.73, 5.179], [0.613, 9.684, 11.596], [2.79, 4.078, 12.21], [4.38, 6.401, 14.357], [1.306, 0.767, 5.647], [0.179, 10.134, 5.942], [5.493, 0.78, 13.282], [0.671, 2.4, 7.62], [6.977, 8.932, 19.526], [3.73, 6.478, 6.471], [7.495, 7.1, 5.445], [5.116, 1.131, 9.374], [7.357, 3.101, 6.085], [9.642, 4.78, 14.858], [0.083, 5.389, 20.969], [7.478, 7.148, 24.393], [7.345, 1.092, 16.165], [10.327, 3.404, 18.985], [8.626, 1.899, 24.821], [5.307, 5.437, 21.066], [8.952, 3.65, 23.008], [9.815, 8.789, 17.258], [7.99, 6.745, 19.998], [3.375, 5.395, 24.818], [0.978, 3.646, 22.815], [0.939, 8.898, 24.774], [8.984, 8.836, 19.294], [0.998, 7.194, 17.14], [8.627, 8.897, 24.821], [6.209, 3.381, 20.668], [6.226, 3.651, 22.808], [5.528, 9.054, 18.025], [1.06, 7.4, 20.69], [9.264, 5.367, 19.26], [7.478, 3.648, 24.394], [3.381, 8.902, 24.817], [6.185, 8.9, 24.762], [4.817, 8.901, 23.288], [6.272, 4.468, 14.807], [10.069, 8.899, 23.299], [3.38, 1.899, 24.817], [9.555, 0.91, 16.202], [3.697, 3.648, 23.0], [2.257, 6.723, 19.148], [5.013, 7.196, 19.03], [10.014, 8.693, 21.075], [3.702, 7.149, 23.008], [5.402, 2.201, 16.521], [4.817, 1.9, 23.287], [7.481, 0.147, 24.394], [0.936, 1.9, 24.776], [10.069, 1.9, 23.3], [2.231, 3.647, 24.398], [3.249, 2.308, 16.46], [1.858, 1.266, 17.67], [8.95, 7.152, 23.003], [6.18, 5.399, 24.765], [2.231, 7.148, 24.398], [6.228, 7.147, 22.806], [0.98, 7.151, 22.814], [2.887, 0.879, 15.224], [3.7, 0.151, 23.001], [2.237, 9.106, 20.613], [7.829, 2.368, 17.796], [2.235, 0.148, 24.399], [2.841, 6.544, 16.607], [6.18, 7.306, 20.68], [1.836, 9.094, 17.572], [7.16, 1.661, 20.528], [3.01, 3.859, 17.879], [0.933, 5.403, 24.766], [7.011, 9.965, 17.153], [8.623, 5.401, 24.817], [4.814, 5.398, 23.29], [6.483, 3.938, 16.902], [6.185, 1.901, 24.761], [4.858, 8.967, 21.198], [8.044, 4.028, 20.175], [1.093, 3.379, 20.655], [8.221, 4.916, 17.431], [8.953, 0.148, 23.008], [0.979, 0.148, 22.818], [6.228, 0.148, 22.808], [8.818, 1.984, 19.62], [10.065, 5.402, 23.293], [4.197, 10.233, 13.423], [8.729, 2.655, 12.112], [2.996, 6.955, 10.688], [9.877, 3.742, 16.462], [3.498, 0.156, 20.623], [0.668, 3.011, 11.246], [3.973, 8.19, 12.15], [8.039, 2.937, 15.367], [1.065, 3.018, 15.977], [2.792, 4.5, 20.409], [3.493, 3.81, 15.069], [6.6, 0.549, 14.405], [0.2, 5.396, 17.492], [3.797, 5.347, 18.852], [4.685, 1.851, 21.16], [4.935, 8.148, 16.344], [5.553, 3.948, 18.813], [0.439, 7.411, 15.214], [4.647, 4.357, 13.619], [2.172, 1.628, 20.448], [10.33, 7.26, 19.048], [9.634, 0.214, 18.994], [10.102, 2.104, 21.221], [4.313, 10.435, 18.725], [1.132, 5.662, 11.285], [0.569, 10.433, 17.007], [4.983, 2.346, 13.31], [5.128, 5.549, 16.859], [8.146, 4.053, 13.492]]}, "structure_after_r2SCAN": {"cell_angstrom": [10.5, 10.5, 30.0], "elements": "O O O O Si O Si O O O O O Si O O Si Si Si O Si Si O O O Si O Si O O Si O O O Si O O O O O Si Si O O Si O O O O O Si Si O O O O O O Si Si O Si O O O Si Si O O Si O O Si O O Hf Hf O O O O O O O O O Hf Hf O Hf O Hf Hf Hf Hf O O Hf O Hf O O O O O O O O Hf Hf O Hf Hf Hf O O O Hf O O O O O O Hf O Hf O O O O O O Hf Hf O O O Hf O O O O Hf Hf O O O U U O Yb O O O O O O U O O O O U O O O O O U U O O Yb", "tags": "10110000110111101011100100001110110111110001000101110100000011100101001011211212112221121211122221221211121222221122222121121111121221211112221211111111111111111111111111111", "positions_angstrom": [[5.756, 7.08, 11.614], [8.443, 6.073, 7.72], [6.293, 4.607, 12.118], [4.343, 9.376, 10.528], [9.724, 2.888, 8.201], [2.887, 0.908, 7.906], [4.263, 3.494, 6.874], [10.034, 6.24, 5.71], [0.756, 9.086, 10.061], [1.554, 9.455, 14.461], [4.219, 4.968, 6.207], [10.135, 6.498, 10.029], [3.674, 1.746, 9.078], [5.002, 5.272, 9.898], [2.088, 9.787, 12.148], [7.697, 0.242, 5.731], [2.134, 2.553, 11.738], [8.454, 5.959, 6.087], [6.028, 0.537, 11.757], [4.27, 6.653, 15.876], [6.232, 5.74, 10.891], [3.634, 6.554, 8.068], [2.22, 6.694, 5.904], [10.131, 5.269, 12.308], [1.938, 1.7, 6.819], [7.77, 4.581, 5.496], [6.352, 8.117, 5.991], [4.83, 7.526, 5.846], [6.861, 9.772, 9.766], [5.521, 10.41, 10.353], [7.683, 5.558, 10.132], [3.028, 2.708, 6.118], [8.918, 8.762, 8.816], [9.021, 5.66, 9.173], [8.655, 2.882, 7.014], [9.32, 1.991, 9.506], [1.85, 7.065, 12.904], [2.193, 4.926, 9.647], [2.918, 1.892, 10.499], [9.76, 2.015, 11.082], [7.491, 9.409, 8.374], [9.236, 10.458, 5.287], [0.541, 7.594, 7.805], [2.53, 0.131, 13.669], [6.641, 9.567, 5.258], [3.904, 3.24, 8.466], [10.012, 4.357, 8.836], [10.229, 0.52, 11.5], [6.643, 8.289, 7.573], [3.55, 5.876, 9.507], [0.882, 8.058, 13.804], [2.045, 1.583, 13.0], [7.672, 0.173, 7.365], [10.345, 8.617, 12.632], [0.144, 10.117, 7.572], [0.609, 8.67, 5.404], [5.844, 3.1, 6.703], [0.024, 8.908, 8.653], [0.727, 7.261, 6.204], [7.322, 1.73, 5.179], [0.568, 9.654, 11.57], [2.73, 4.041, 12.191], [4.312, 6.365, 14.25], [1.306, 0.767, 5.647], [0.179, 10.134, 5.942], [5.428, 0.757, 13.217], [0.671, 2.4, 7.62], [6.898, 8.894, 19.378], [3.73, 6.478, 6.471], [7.495, 7.1, 5.445], [5.114, 1.104, 9.328], [7.357, 3.101, 6.085], [9.72, 4.611, 14.734], [0.011, 5.329, 20.772], [7.417, 7.091, 24.185], [7.28, 1.067, 16.077], [10.247, 3.333, 18.808], [8.565, 1.842, 24.613], [5.209, 5.401, 20.839], [8.891, 3.593, 22.8], [9.703, 8.746, 17.089], [7.909, 6.703, 19.787], [3.315, 5.338, 24.61], [0.917, 3.589, 22.607], [0.878, 8.841, 24.566], [8.895, 8.755, 19.131], [0.969, 7.072, 17.037], [8.566, 8.84, 24.613], [6.184, 3.304, 20.502], [6.166, 3.594, 22.6], [5.448, 9.029, 17.878], [0.976, 7.344, 20.512], [9.187, 5.303, 19.082], [7.418, 3.592, 24.186], [3.321, 8.845, 24.609], [6.125, 8.843, 24.554], [4.757, 8.844, 23.08], [6.201, 4.443, 14.685], [10.009, 8.842, 23.091], [3.32, 1.842, 24.609], [9.494, 0.974, 16.084], [3.636, 3.592, 22.792], [2.177, 6.628, 19.01], [4.938, 7.176, 18.861], [9.929, 8.629, 20.882], [3.641, 7.092, 22.8], [5.342, 2.178, 16.414], [4.756, 1.844, 23.08], [7.42, 0.09, 24.186], [0.876, 1.843, 24.568], [10.008, 1.843, 23.092], [2.17, 3.59, 24.19], [3.15, 2.273, 16.38], [1.707, 1.188, 17.53], [8.89, 7.095, 22.795], [6.12, 5.343, 24.557], [2.17, 7.092, 24.191], [6.167, 7.09, 22.598], [0.919, 7.095, 22.606], [2.876, 0.823, 15.16], [3.64, 0.094, 22.793], [2.132, 9.05, 20.42], [7.751, 2.314, 17.687], [2.175, 0.091, 24.192], [2.787, 6.435, 16.503], [6.122, 7.275, 20.49], [1.727, 8.984, 17.448], [7.114, 1.596, 20.397], [2.961, 3.789, 17.804], [0.873, 5.346, 24.558], [6.929, 9.919, 17.007], [8.563, 5.344, 24.61], [4.754, 5.341, 23.082], [6.419, 3.9, 16.785], [6.124, 1.845, 24.553], [4.756, 8.926, 20.989], [7.985, 3.965, 20.01], [1.014, 3.32, 20.475], [8.164, 4.827, 17.303], [8.893, 0.092, 22.8], [0.919, 0.091, 22.611], [6.168, 0.091, 22.6], [8.757, 1.904, 19.468], [10.004, 5.345, 23.086], [4.154, 10.186, 13.358], [8.694, 2.616, 12.087], [2.989, 6.851, 10.697], [9.849, 3.578, 16.356], [3.399, 0.101, 20.455], [0.642, 2.971, 11.202], [3.965, 8.156, 12.102], [7.948, 2.935, 15.272], [1.106, 2.994, 15.833], [2.727, 4.46, 20.304], [3.499, 3.786, 14.998], [6.538, 0.54, 14.329], [0.121, 5.292, 17.323], [3.768, 5.285, 18.792], [4.6, 1.77, 20.955], [4.835, 8.115, 16.219], [5.49, 3.898, 18.679], [0.377, 7.33, 15.131], [4.598, 4.33, 13.515], [2.101, 1.604, 20.241], [10.254, 7.195, 18.864], [9.565, 0.132, 18.81], [10.052, 2.042, 21.028], [4.233, 10.416, 18.558], [1.114, 5.632, 11.274], [0.456, 10.33, 16.866], [4.878, 2.313, 13.225], [5.099, 5.511, 16.751], [8.13, 4.061, 13.408]]}, "run_times": ["melt and quench of 2 cells with the learned potential PET-MAD, 64 runs (173 atoms): 2,969 to 5,810 s each on 4 vCPUs (AMD EPYC, Intel Xeon).", "r²SCAN relaxation in VASP, 127 runs (173 atoms): 1,730 to 6,597 s each on 16 vCPUs (AMD EPYC, Intel Xeon).", "HSE06 single point in VASP, 4 runs (173 atoms): 1,782 to 3,195 s each on 16 vCPUs (AMD EPYC, Intel Xeon).", "r²SCAN relaxation in VASP, with no result as it passed its time limit: 24,004 s on 16 vCPUs (Intel Xeon)."]}